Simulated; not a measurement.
{"film": "amorphous In–Ga–Zn oxide (In:Ga:Zn = 3:1:1)", "defect": "one added H", "method": "Plane-wave PAW DFT in VASP 6.6.1, with the potentials In_d, Ga_d_GW, Zn, O and H, at 450 eV, in a periodic amorphous cell of about 72 metal atoms, made self-consistent at the one k-point (¼, ¼, ¼). Each run begins with a rough one in PBEsol, which in a charged cell gives a BRMIX warning, as it starts from neutral atoms. Every run is a single point at a structure that r²SCAN relaxed in our DFT code, in a cell that a learned potential had quenched. A defect's structure is a minimum from a search about one site. It needn't be the lowest there, nor its charge the stable one. The cell has one defect for about 100 O, and a uniform background cancels any charge. Its O are matched to the perfect film's by the least movement, which also names any vacant site, and a distance from the defect is from the nearest of that site and its H. r²SCAN and LAK are meta-GGAs, and HSE06 is a screened hybrid. A shift is a core electron's binding energy, as XPS sees it, less its element's mean in the perfect cell. An initial-state shift has no hole, and is that of the depth of r²SCAN's 1s level, for the metals too. A shift with the hole comes from the cost in total energy of taking an electron from one atom's O 1s, In 3d, Ga 2p or Zn 2p shell and out of the cell, while the valence electrons relax, without spin, and the atoms and the other core electrons are held. That cost less the 1s level's depth is set against its mean over eight O, or two atoms of that metal, drawn at random from the perfect cell, and the difference is added to the initial-state shift. A defect's cell is aligned with the perfect one on the levels of the half of the atoms that lie furthest from the defect. The atoms described are any hydroxyl's O, the nearest metal to any H on metal and, where electrons are trapped, the nearby metal or pair of metals whose spheres gain most s electrons in r²SCAN. Beside an H, those must also match the metals that hold the electrons in our DFT code. If that leaves no O or no metal, the most changed one is added, which is that within 4 Å whose 1s level the defect moves most, up or down. In, Ga and Zn count as bonded to O within 2.65, 2.35 and 2.5 Å, and to H within 2.45, 2.2 and 2.25, and H to O within 1.3.", "film's_making": "The film is modelled by 8 cubic, periodic and stoichiometric cells of 168 atoms, with no surface and no hydrogen of their own. A learned potential cooled each from a melt, at 10 K/ps from 1,900 to 700 K, at no pressure. r²SCAN relaxed the cells to zero pressure, though a cube keeps a shear stress of about 1 GPa, and aged them: it put a vacancy (neutral, and +2) or a proton at each O, or a hydride beside each metal atom, relaxed, undid that and relaxed again, and kept any form that was over 0.04 eV lower with no O–O or metal–metal bond. A wider search can still find lower ones. A sputtered or ALD film isn't made so, and its structure may differ.", "known_errors": "An initial-state shift can have the wrong sign beside a defect: in our first 450 or so defects, r²SCAN's hole added 0.4 to 1.0 eV at a hydroxyl, and took 0.3 to 1.0 eV from a metal with trapped electrons, 0.2 ± 0.1 from a hydride's metal and 0.1 ± 0.2 from an O beside a vacancy. Beside a charged defect that was alone, with no free carriers, the shifts would be roughly 0.2 eV higher for each positive charge and lower for each negative one, which can be 100% of them, and that isn't added. The few drawn atoms leave the zero of the shifts with a hole unsure by about 0.04 eV, or 8% of a shift of 0.5 eV. In five defects' cells, a cutoff of 600 eV or four k-points moved r²SCAN's shifts by at most 0.01 eV, or 2% of their mean size. Between gases, such shifts were within about 5% of those of PySCF with all electrons, though each metal had only two or three gases. No larger cell was tried, and no second code has repeated a film.", "lab_check": "Against hydroxyls' measured O 1s shifts in eight crystalline hydroxides and oxyhydroxides, r²SCAN's were 14% (0.16 eV) off on average, mostly too small, which passes our bar of 25%. LAK's and HSE06's were 12% off. In amorphous InGaZnO₄, ZnGa₂O₄ and ZnAl₂O₄, seven separations of O 1s from a metal's line, less the same in that metal's own oxide, were 92% (0.23 eV) off in r²SCAN, which misses that bar, though the sources themselves scatter by 0.1 to 0.3 eV. The shifts of metal–metal bonds in GaSe and InSe had the right sign and were 33% too small, but are too few for a test. No shift at a vacancy or a hydride was checked.", "series": "XPS shifts: added H atoms in amorphous In–Ga–Zn oxide (In:Ga:Zn = 3:1:1)", "cell": {"name": "cell 7, site 124", "atoms_with_no_defect": "In42 Ga14 Zn14 O98", "side_Å": 12.91, "film's_density_g/cm³": 6.27}, "charge": "−1", "hydrogen_is": "a hydroxyl", "atoms_within_4_Å_of_the_defect_or_described_below,_by_their_numbers_in_this_cell,_xyz_in_Å": "H 168: 0.00 0.00 0.00; O 72: -0.37 0.88 0.21; O 88: -0.46 -1.82 -0.70; O 121: 2.33 0.40 0.06; Ga 55: -1.54 -1.85 0.82; O 102: -0.61 -1.15 2.21; In 28: 1.22 2.24 0.31; In 12: -1.39 -0.65 -2.18; O 166: -2.62 -0.26 0.76; Zn 59: -2.39 1.20 -0.69; In 14: -1.30 0.95 2.29; Ga 52: 2.91 -1.12 0.86; Zn 56: 2.64 0.48 -1.86; O 124: 1.56 2.28 -1.77; O 155: -0.54 2.93 1.63; In 16: 0.78 -3.53 -0.79; Ga 54: 0.72 -2.30 2.83; O 129: 2.52 -2.77 0.10; O 122: 2.37 -1.42 2.57; Zn 66: 0.09 2.28 -3.02; O 92: -0.84 0.79 -3.76; O 104: -0.14 -3.72 1.46", "about_this_form": ["In r²SCAN this form's highest filled level lies over the conduction edge or within 0.3 eV of it, so in a larger cell the band may take its electrons.", "Its H is bonded as at charge +1, and metals nearby trap the two further electrons. Except in Ga-rich films with no In, such forms nearly always lie over their site's form at +1 in HSE06, even with the Fermi level at the conduction edge."], "atoms": [{"line": "O 1s of atom 72", "is": "a hydroxyl's O", "neighbours_(and_how_many_O_each_metal_has)": "In at 2.10 Å (5 O), Zn at 2.24 Å (4 O), In at 2.28 Å (6 O); H at 0.975 Å", "from_the_defect_Å": 0.97, "in_the_perfect_film": "Zn at 1.88 Å (4 O), Zn at 2.11 Å (4 O), In at 2.13 Å (5 O), In at 2.22 Å (5 O)", "moved_from_there_Å": 1.39, "initial-state_shift_in_r²SCAN_eV": 0.59, "of_which_the_change_from_the_perfect_film_eV": 0.42, "shift_with_the_hole_eV": {"r²SCAN": 0.97, "LAK": 1.02, "HSE06": 0.91}}, {"line": "In 3d of atom 12", "is": "a metal with a share of the trapped electrons", "neighbours": "O at 2.11, 2.16, 2.16 and 2.20 Å; nearest metal Zn at 2.58 Å", "from_the_defect_Å": 2.67, "in_the_perfect_film": "O at 2.04, 2.12, 2.13, 2.14 and 2.19 Å; nearest metal Zn at 3.02 Å", "moved_from_there_Å": 0.41, "s_electrons_gained_in_r²SCAN": 0.14, "initial-state_shift_in_r²SCAN_eV": 0.15, "of_which_the_change_from_the_perfect_film_eV": 0.09, "shift_with_the_hole_eV": {"r²SCAN": -0.67, "LAK": -0.75, "HSE06": -0.86}}], "other_atoms_within_4_Å": {"columns": "the atom (and its neighbours), its distance from the defect in Å, its initial-state shift in r²SCAN, and the change in that from the perfect film, in eV", "rows": ["O 88 (In2Ga) 2.01 0.17 -0.04", "O 121 (InGaZn) 2.36 -0.06 -0.08", "Ga 55 (4 O) 2.55 0.05 -0.15", "O 102 (InGa2) 2.57 -0.22 -0.24", "In 28 (5 O) 2.57 0.36 -0.02", "O 166 (In2GaZn) 2.74 0.15 -0.52", "Zn 59 (4 O) 2.76 0.78 0.35", "In 14 (6 O, was 5 O) 2.80 0.11 -0.04", "Ga 52 (4 O) 3.24 -0.01 0.03", "Zn 56 (4 O) 3.26 -0.01 0.21", "O 124 (In2Zn2) 3.28 0.06 0.20", "O 155 (In4) 3.40 -0.20 -0.60", "In 16 (5 O) 3.70 -0.12 -0.09", "Ga 54 (5 O) 3.72 -0.03 0.07", "O 129 (In2Ga) 3.75 0.01 -0.05", "O 122 (InGa2) 3.77 -0.24 0.10", "Zn 66 (4 O) 3.79 0.07 0.36", "O 92 (In3Zn) 3.93 0.10 0.24", "O 104 (In3Ga) 4.00 -0.05 -0.05"]}, "initial-state_shifts_in_r²SCAN_of_the_cell's_97_O_other_than_a_hydroxyl's": {"mean_change_from_the_perfect_film_of_the_10_within_4_Å_eV": -0.1, "greatest_eV": {"here": 0.84, "at_the_same_sites_in_the_perfect_film": 0.7}, "number_over_+0.8_eV": {"here": 1, "at_the_same_sites_in_the_perfect_film": 0}}, "rough_addition_to_the_shifts_beside_the_defect_if_it_were_alone,_with_no_background_or_free_carriers,_as_a_point_charge_in_the_film's_calculated_static_permittivity_eV": -0.19, "mean_seconds_for_one_hole_on_16_vCPUs,_with_the_last_two_starting_from_r²SCAN's_orbitals": {"the start in PBEsol": 242, "r²SCAN": 442, "LAK": 592, "HSE06": 2626}, "run_times": ["r²SCAN ground state, with core levels and field gradients, in VASP, 2 runs (168 to 169 atoms): 625 to 1,147 s each on 16 vCPUs (AMD EPYC, Intel Xeon).", "single points with a core hole in r²SCAN, then LAK, then HSE06, in VASP, 2 runs (169 atoms): 3,865 to 3,941 s each on 16 vCPUs (AMD EPYC, Intel Xeon).", "LAK ground state, with core levels and field gradients, in VASP (169 atoms): 855 s on 16 vCPUs (Intel Xeon).", "HSE06 ground state, with core levels and field gradients, in VASP (169 atoms): 2,962 s on 16 vCPUs (AMD EPYC)."]}